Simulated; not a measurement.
{"subject": "Segregation of Al in place of Si to the coincidence interface of tetragonal MoSi2(110) with Ti(0001)", "series": ["Guests in place of Si at the coincidence interface of tetragonal MoSi2(110) with Ti(0001), in which the guest changes", "Al in place of Si at the interfaces of MoSi2 (C11b), in which the other material or the faces that meet changes"], "method": "Plane-wave PAW r²SCAN, at a cutoff of 450 eV, with no spin–orbit coupling, zero-point energy or entropy. The periodic cell has 108 sites and one guest for every 0.71 nm² of the interface, 9.0 Å from its images. Its size is fixed, and its second interface, whose atoms are held, is 13.5 Å away across the MoSi2. The learned potential PET-MAD proposed forms at the interface from 62 starts. r²SCAN relaxed 12 of those forms, mostly the likeliest to be lowest. The perfect crystal, in a cell of 81 sites, was searched likewise. Throughout, the perfect crystal included, the guest replaces one Si atom. It may prefer another sort of site, which isn't compared here. A guest beside a vacancy wasn't tried, and a large one may lie lower there. Nor was it tried on the sites of the Ti or inside that, where it may lie lower. Relaxations ran to 0.015 eV/Å, looser than the program's default, on 6 k-points with a Gaussian smearing of 0.25 eV. Each energy is a single point on 35 k-points, at a smearing of 0.15 eV, with a search for lower electronic states, extrapolated to no smearing. In those the program solves a few k-points and interpolates to the rest, which isn't its default, and the search's trials take a coarser mesh. The other cells' meshes are about as dense. The other methods are such single points on r²SCAN's lowest structures, scaled to their own volume of MoSi2: PBEsol (330 eV, lengths × 0.9978) and RPBE (330 eV, lengths × 1.0101). Neighbours are an element's atoms up to 1.25 times as far as its nearest. A Bader charge is left out where the program warned that the basins are ill-defined. A segregation energy is a form's energy less that of the guest's lowest form in the perfect crystal, so a negative one means that the interface binds it. The perfect crystal's lowest form was also relaxed in r²SCAN in a cell of 432 sites. That changes its lowest energy by -0.05 eV in r²SCAN, -0.03 eV in PBEsol and -0.03 eV in RPBE, and the segregation energies count from there. Whether the guest would dissolve or precipitate isn't tested.", "known_errors": "In our tests on 6 cases at interfaces, twice the area moved the lowest segregation energy by 0.04 eV on average (8% of the mean size, and at most 0.11 eV), and the change in the work of separation by 0.07 eV on average (8% of the mean size, and at most 0.18 eV). Harder searches on other potentials found a form over 0.05 eV lower, in the bulk or at the interface, in none of 20 random cases, and on the faces in 4 of 20. None of those tests had a compound wire or SiO2. In MoSi2 and WSi2 a defect's energy can converge slowly with the cell's size. So a weak binding's sign may differ at a lower coverage. ", "lab_check": "Too few measurements could be compared to pass or fail our segregation energies at interfaces. Against the only one, a loosely measured enthalpy at Al's interface with Al₂O₃, r²SCAN bound the guest too weakly, by 57% of the measured size.", "clean_interface": {"method": "r²SCAN", "surface_cells_of_wire_and_partner": [4, 9], "angle_between_their_shortest_lattice_vectors_deg": 0.1, "wire_strain_percent": 0, "partner_principal_strains_percent": [2.8, 2.5], "wire_thickness_A": 13.5, "partner_thickness_A": 9.2, "wire_atoms_in_a_full_layer": 12, "wire_atoms_added_at_the_interface": 0, "wires_outer_layers": [{"atoms": 12, "spacing_from_the_partners_first_layer_A": 2.31}], "pairs_across_the_interface": {"Mo-Ti": {"shortest_A": 2.55, "within_3.77_A": {"pairs_per_nm2": 26.8, "mean_A": 3.3}}, "Si-Ti": {"shortest_A": 2.43, "within_3.25_A": {"pairs_per_nm2": 24.0, "mean_A": 2.73}}}, "work_of_separation_J_m2": 3.98, "work_of_parting_one_layer_within_the_wire_J_m2": 3.75, "found_by": "learned potentials' searches over translations and the number of the wire's formula units, with the lowest forms relaxed in r²SCAN. The orientation and termination were chosen, and the interface was kept sharp."}, "doubts": ["Some of these results are doubtful; see the notes after them."], "in_the_perfect_crystal": [{"form": "in place of Si", "r²SCAN": {"site_without_the_guest": {"neighbours": "9 Si at a mean 2.88 Å and 5 Mo at a mean 2.60 Å", "Voronoi_volume_A3": 13.4}, "guest_to_neighbours_A": {"Si": [2.58, 2.62, 2.62, 2.62, 2.62, 3.18, 3.18, 3.18, 3.18], "Mo": [2.64, 2.66, 2.66, 2.66, 2.66]}, "guest_Voronoi_volume_A3": 13.6, "largest_move_of_the_host_A": 0.04, "guest_Bader_charge_e": 1.96}}], "at_the_interface": [{"form": "in place of Si, 3.4 Å from the plane", "such_places_per_nm2": 2.82, "r²SCAN": {"site_without_the_guest": {"neighbours": "5 Mo at a mean 2.60 Å and 8 Si at a mean 2.83 Å", "Voronoi_volume_A3": 13.4}, "guest_to_neighbours_A": {"Si": [2.61, 2.61, 2.61, 2.63, 2.69, 2.95, 3.2, 3.2, 3.24], "Mo": [2.61, 2.62, 2.65, 2.68, 2.69]}, "guest_Voronoi_volume_A3": 13.6, "largest_move_of_the_host_A": 0.06, "guest_Bader_charge_e": 1.96, "segregation_energy_eV": 0.27}}, {"form": "in place of Si, 3.4 Å from the plane", "such_places_per_nm2": 2.82, "r²SCAN": {"site_without_the_guest": {"neighbours": "5 Mo at a mean 2.60 Å and 8 Si at a mean 2.83 Å", "Voronoi_volume_A3": 13.4}, "guest_to_neighbours_A": {"Si": [2.61, 2.61, 2.61, 2.62, 2.69, 2.96, 3.19, 3.21, 3.24], "Mo": [2.61, 2.62, 2.65, 2.68, 2.69]}, "guest_Voronoi_volume_A3": 13.6, "largest_move_of_the_host_A": 0.06, "guest_Bader_charge_e": 1.96, "segregation_energy_eV": 0.28}}, {"form": "in place of Si, 3.3 Å from the plane", "such_places_per_nm2": 1.41, "r²SCAN": {"site_without_the_guest": {"neighbours": "5 Mo at a mean 2.61 Å and 5 Si at a mean 2.64 Å", "Voronoi_volume_A3": 13.6}, "guest_to_neighbours_A": {"Si": [2.57, 2.61, 2.61, 2.66, 2.68], "Mo": [2.62, 2.64, 2.65, 2.65, 2.72]}, "guest_Voronoi_volume_A3": 13.8, "largest_move_of_the_host_A": 0.07, "guest_Bader_charge_e": 1.94, "segregation_energy_eV": 0.28}}, {"form": "in place of Si, 3.3 Å from the plane", "such_places_per_nm2": 1.41, "r²SCAN": {"site_without_the_guest": {"neighbours": "5 Mo at a mean 2.61 Å and 5 Si at a mean 2.63 Å", "Voronoi_volume_A3": 13.6}, "guest_to_neighbours_A": {"Si": [2.57, 2.61, 2.61, 2.65, 2.69], "Mo": [2.61, 2.64, 2.66, 2.66, 2.72]}, "guest_Voronoi_volume_A3": 13.8, "largest_move_of_the_host_A": 0.07, "guest_Bader_charge_e": 1.94, "segregation_energy_eV": 0.28}}, {"form": "in place of Si, 1.0 Å from the plane", "such_places_per_nm2": 2.82, "r²SCAN": {"site_without_the_guest": {"neighbours": "4 Mo at a mean 2.64 Å, 4 Si at a mean 2.65 Å and 3 Ti at a mean 2.86 Å", "Voronoi_volume_A3": 14.2}, "guest_to_neighbours_A": {"Si": [2.6, 2.6, 2.65, 2.69, 3.22], "Mo": [2.64, 2.64, 2.7, 2.75], "Ti": [2.73, 2.76, 3.29]}, "guest_Voronoi_volume_A3": 14.6, "largest_move_of_the_host_A": 0.13, "segregation_energy_eV": 0.29}}, {"form": "in place of Si, 3.5 Å from the plane", "such_places_per_nm2": 1.41, "r²SCAN": {"site_without_the_guest": {"neighbours": "5 Si at a mean 2.57 Å and 5 Mo at a mean 2.60 Å", "Voronoi_volume_A3": 13.0}, "guest_to_neighbours_A": {"Si": [2.44, 2.54, 2.56, 2.63, 2.63], "Mo": [2.58, 2.65, 2.65, 2.67, 2.67]}, "guest_Voronoi_volume_A3": 13.2, "largest_move_of_the_host_A": 0.05, "guest_Bader_charge_e": 2.02, "segregation_energy_eV": 0.32}}, {"form": "in place of Si, 1.1 Å from the plane (the roomiest site)", "such_places_per_nm2": 1.41, "r²SCAN": {"site_without_the_guest": {"neighbours": "4 Mo at a mean 2.63 Å, 4 Si at a mean 2.67 Å and 3 Ti at a mean 2.87 Å", "Voronoi_volume_A3": 14.2}, "guest_to_neighbours_A": {"Si": [2.59, 2.65, 2.67, 2.67, 3.24, 3.24], "Mo": [2.63, 2.63, 2.69, 2.75], "Ti": [2.74, 2.74, 3.31]}, "guest_Voronoi_volume_A3": 14.6, "largest_move_of_the_host_A": 0.08, "segregation_energy_eV": 0.35}}, {"form": "in place of Si, 1.4 Å from the plane (the tightest site)", "such_places_per_nm2": 1.41, "r²SCAN": {"site_without_the_guest": {"neighbours": "4 Mo at a mean 2.57 Å, 6 Si at a mean 2.69 Å and 1 Ti at a mean 2.43 Å", "Voronoi_volume_A3": 12.7}, "guest_to_neighbours_A": {"Si": [2.45, 2.56, 2.56, 2.57, 2.98, 2.98], "Mo": [2.48, 2.63, 2.68, 2.68], "Ti": [2.55]}, "guest_Voronoi_volume_A3": 13.2, "largest_move_of_the_host_A": 0.13, "segregation_energy_eV": 0.64}}], "lowest_form": {"segregation_energy_eV": {"r²SCAN": 0.27, "PBEsol": 0.24, "RPBE": 0.24}, "agreement": "The methods agree on the sign. In r²SCAN, PBEsol and RPBE the guest prefers the bulk. They span 0.03 eV, or 11% of the largest."}, "cohesion": {"method": "The cell is parted between its two materials by 13 Å of vacuum, with a dipole correction, and relaxed. The change in the work of separation is the guest's energy on the faces less that in its lowest form at the interface (Rice and Wang's measure), so a positive one strengthens it and a negative one embrittles it. This is ideal brittle parting, with no plasticity, and it matters only as far as the guest gathers there. r²SCAN relaxed 2 of the potential's forms on the faces. The two materials stay joined at the cell's second interface.", "lab_check": "This sort missed its lab check, of the sign of a guest's effect on adhesion. With the guest in the lowest form that counted on either face, r²SCAN (in some cases r²SCAN+rVV10) had the right sign in 12 of 13 cases where it lowers a measured adhesion, and in 6 of 11 where it raises one (3 of 11 before we found values on oxides' faces unsound, and stopped counting them). With the guest kept on the wire's face those were 9 of 13 and 9 of 11. Most of the measurements are loose, and a bare face can be far more reactive than a real one.", "doubts": ["Some of these results are doubtful; see the notes after them."], "with_the_guest_on_the_face_of_the_wire": {"form": "in place of Si, in the outermost plane of the face of MoSi2", "r²SCAN": {"site_without_the_guest": {"neighbours": "4 Si at a mean 2.61 Å and 4 Mo at a mean 2.61 Å"}, "guest_to_neighbours_A": {"Si": [2.54, 2.63, 2.63, 2.68], "Mo": [2.68, 2.69, 2.69, 2.73]}, "largest_move_of_the_host_A": 0.08, "guest_Bader_charge_e": 1.76, "change_in_work_function_eV": -0.03, "segregation_energy_eV": -0.24}, "change_in_work_of_separation_eV_per_guest": {"r²SCAN": -0.51, "PBEsol": -0.5, "RPBE": -0.47}, "at_this_coverage": {"r²SCAN": {"J_m2": -0.12, "percent_of_the_clean_work": -2.9}}, "agreement": "The methods agree on the sign. In r²SCAN, PBEsol and RPBE it lowers the work of this parting, which may not be the easiest. They span 0.04 eV, or 8% of the largest."}, "with_the_guest_on_the_face_of_the_other_material": "No form there counted, so there's no value, though that parting may be the easier one.", "notes_on_the_results": {"doubts": ["In r²SCAN, PBEsol and RPBE, on the faces, the cell without the guest is magnetic, and the guest can change its moments.", "The clean MoSi2 parts more easily within itself, so this isn't where the joint would break, and its own atoms may also gain by staying on the other face."]}}, "structure": {"about": "The lowest form at the interface, relaxed in r²SCAN, in Å, from the guest outwards. The interface is normal to z.", "cell": [[9.035, 0.0, 0.0], [4.496, 7.837, 0.0], [-0.394, -0.228, 22.774]], "atoms": "Al 0.00 0.00 0.00; Si 2.26 1.30 0.00; Si -2.26 1.31 0.07; Si -1.13 -0.65 -2.26; Mo 1.17 0.68 2.23; Mo -2.27 -1.31 0.01; Si -0.01 -2.62 -0.09; Mo -0.01 2.65 -0.06; Mo 2.34 -1.30 -0.05; Mo 1.17 0.67 -2.32; Si -1.06 -0.69 2.37; Si 1.12 -1.93 1.94; Si -1.10 1.96 -2.28; Si 1.16 -1.93 -2.28; Si -1.05 1.99 2.33; Si 1.16 3.29 1.96; Mo -1.10 -3.26 2.17; Mo -3.37 0.67 -2.27; Mo -3.37 0.67 2.31; Mo -1.10 -3.26 -2.30; Si 3.36 -0.68 2.35; Si 1.12 3.27 -2.31; Si 3.42 -0.64 -2.28; Si -2.21 -3.90 -0.08; Si -4.48 0.02 0.07; Si -3.36 -1.94 -2.27; Si 3.42 1.97 -2.27; Si -3.33 -2.00 2.38; Si 0.03 0.03 -4.56; Si 3.38 2.03 2.37; Ti -0.43 0.65 4.55; Ti 1.16 -1.98 4.38; Si -4.49 -2.60 0.00; Si -2.24 1.32 -4.53; Mo -2.23 -1.29 -4.54; Mo 4.52 2.62 0.00; Si 0.02 -2.61 -4.53; Mo 2.29 -1.30 -4.54; Si 2.26 1.32 -4.56; Mo 0.01 2.62 -4.57; Ti 2.69 0.65 4.53; Ti -1.85 -1.89 4.60; Ti 1.16 3.29 4.40; Ti -1.92 3.23 4.54; Ti -3.38 0.67 4.85; Si 4.56 0.02 -4.52; Si 2.27 3.93 -4.55; Mo -5.61 -3.26 2.19; Ti 1.15 -0.27 6.78; Mo -5.62 -3.25 -2.30; Si 5.65 3.26 -2.27; Si -4.50 -2.61 -4.56; Ti -4.86 -1.90 4.55; Mo 4.53 2.63 -4.55; Si -1.11 -0.63 -6.82; Mo 1.15 0.67 -6.83; Si 5.63 3.36 2.37; Ti 4.19 3.26 4.60; Si 1.18 -1.93 -6.74; Ti -1.87 -0.23 6.90; Ti -0.33 2.43 6.74; Si -1.10 1.98 -6.90; Ti -0.32 -2.79 6.83; Si 3.39 -0.65 -6.74; Mo -3.34 0.68 -6.77; Mo -1.12 -3.27 -6.77; Ti 2.62 2.40 6.79; Si 1.13 3.27 -6.90; Ti 2.61 -2.79 6.78; Si -6.75 -3.91 0.00; Si -3.36 -1.95 -6.83; Si 3.40 1.98 -6.83; Ti 4.11 -0.23 6.89; Ti -3.37 -2.84 6.79; Ti -0.34 0.65 9.05; Si 6.80 3.93 -4.56; Si 0.05 -2.59 -8.78; Si 0.05 -0.06 -9.21; Ti 5.64 2.43 6.89; Mo 2.29 -1.29 -8.99; Mo -2.24 -1.29 -9.01; Ti 1.10 -1.98 9.12; Mo -5.61 -3.25 -6.83; Si 5.66 3.27 -6.82; Mo 0.01 2.62 -9.12; Si -2.30 1.29 -9.18; Ti -1.81 -1.99 9.17; Ti 2.67 0.66 9.15; Si 2.31 1.27 -9.20; Ti 1.17 3.30 9.05; Ti -1.88 3.30 9.05; Ti -3.42 0.64 9.20; Si 4.52 0.00 -8.78; Si 2.33 3.97 -9.18; Mo 4.53 2.62 -9.01; Ti -4.86 -1.93 9.16; Si -4.52 -2.54 -9.20; Ti 4.14 3.34 9.17; Ti -0.37 2.40 11.10; Ti 1.09 -0.19 11.34; Ti -1.43 0.06 -11.38; Ti 0.03 -2.60 -11.21; Ti 2.65 -2.87 11.34; Ti -2.98 -2.64 -11.38; Ti 2.99 2.65 -11.38; Si 6.73 3.99 -9.21; Ti 4.53 0.01 -11.22; Ti 6.11 2.65 -11.38"}, "notes_on_the_results": {"doubts": ["Some forms at the interface were set aside, since their host stayed below the clean cell's energy without the guest. So that cell isn't its own lowest form."]}, "run_times": ["relaxations with the learned potential PET-MAD, which propose the guest's sites, 3 runs (81 to 108 atoms): 48 to 174 s each on 16 vCPUs (AMD EPYC, Intel Xeon).", "r²SCAN relaxation, 18 runs (81 to 108 atoms): 33 to 664 s each on 8 vCPUs (AMD EPYC, AMD EPYC 9755, Intel Xeon).", "r²SCAN single point, with a search for lower electronic states, in the DFT code, 13 runs (81 to 108 atoms): 231 to 3,284 s each on 8 vCPUs (AMD EPYC, AMD EPYC 9755, Intel Xeon).", "PBEsol stresses of the perfect crystal, for its lattice, in the DFT code (3 atoms): 20 s on 16 vCPUs (AMD EPYC).", "PBEsol single point, with a search for lower electronic states, in the DFT code, 6 runs (81 to 108 atoms): 78 to 1,263 s each on 8 vCPUs (AMD EPYC, Intel Xeon).", "RPBE stresses of the perfect crystal, for its lattice, in the DFT code (3 atoms): 19 s on 16 vCPUs (AMD EPYC).", "RPBE single point, with a search for lower electronic states, in the DFT code, 6 runs (81 to 108 atoms): 91 to 380 s each on 8 vCPUs (AMD EPYC, AMD EPYC 9755, Intel Xeon).", "r²SCAN relaxation, in which at least one calculation stopped for want of memory, 4 runs: 247 to 996 s each on 8 vCPUs (AMD EPYC, AMD EPYC 9755, Intel Xeon).", "r²SCAN relaxation (108 atoms): 30 s on one H200.", "r²SCAN relaxation, 2 runs (108 atoms): 793 to 2,494 s each on 16 vCPUs (AMD EPYC, Intel Xeon).", "r²SCAN relaxation, 2 runs (108 to 432 atoms): 15 to 24 s each on one H100.", "r²SCAN single point, with a search for lower electronic states, in the DFT code (108 atoms): 89 s on one H200.", "r²SCAN single point, with a search for lower electronic states, in the DFT code, 2 runs (108 atoms): 4,342 to 7,792 s each on 16 vCPUs (Intel Xeon).", "PBEsol single point, with a search for lower electronic states, in the DFT code, 4 runs (108 to 432 atoms): 23 to 45 s each on one H100.", "PBEsol single point, with a search for lower electronic states, in the DFT code (108 atoms): 39 s on one H200.", "RPBE single point, with a search for lower electronic states, in the DFT code, 4 runs (108 to 432 atoms): 28 to 58 s each on one H100.", "RPBE single point, with a search for lower electronic states, in the DFT code (108 atoms): 40 s on one H200.", "rev-vdW-DF2 stresses of the perfect crystal, for its lattice, in the DFT code (3 atoms): 36 s on 16 vCPUs (Intel Xeon).", "rev-vdW-DF2 single point, with a search for lower electronic states, in the DFT code, 2 runs (81 atoms): 112 to 135 s each on 8 vCPUs (AMD EPYC).", "r²SCAN single point, with a search for lower electronic states, in the DFT code, 2 runs (432 atoms): 46 to 69 s each on one H100.", "rev-vdW-DF2 single point, with a search for lower electronic states, in the DFT code, 2 runs (432 atoms): 21 to 34 s each on one H100."]}